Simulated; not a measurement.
{"formula": "Hf2Zr3NbN6", "space_group": "C2/m", "property": "electric field gradients and quadrupole couplings", "method": {"name": "r²SCAN", "program": "dft", "known_error": "In our tests on 74 crystals, 83 quadrupole couplings of various elements lay typically 10% from the measured ones, and within 25% four times in five, though small ones can be far off."}, "notes": ["The gradients are for atoms at rest. Vzz is the tensor's principal value of largest size. A coupling is the size of eQVzz/h, for the isotope's tabulated quadrupole moment Q (Stone, IAEA, INDC(NDS)-0833, 2021). A site's number counts its element's sites in the structure's order.", "Spin–orbit coupling is left out, which can move the gradients at and beside Hf. In our tests it moved some heavy elements' by next to nothing, and Bi's in Bi₂Se₃ by over half."], "caution": "Some of these results are doubtful; see the notes after them.", "structure": {"cell": {"a": 5.57, "b": 9.637, "c": 5.537, "beta": 109.21}, "sites": [["Hf", "4g", 0, 0.1661, 0], ["Zr", "2c", 0, 0, 0.5], ["Zr", "4h", 0, 0.3393, 0.5], ["Nb", "2b", 0, 0.5, 0], ["N", "4i", 0.2381, 0, 0.2425], ["N", "8j", 0.2468, 0.1719, 0.7538]], "relaxed_in": "r²SCAN", "starting_structure": "a calculated one from the Alexandria database"}, "values": {"sites": {"Hf": {"Vzz_1e21_V_per_m2": null}, "Zr1": {"Vzz_1e21_V_per_m2": -3.26, "asymmetry": 0.12, "isotope": "91Zr", "quadrupole_coupling_size_MHz": 13.9, "highest_NQR_line_MHz": 4.14}, "Zr2": {"Vzz_1e21_V_per_m2": -0.76, "asymmetry": 0.99, "isotope": "91Zr", "quadrupole_coupling_size_MHz": 3.22, "highest_NQR_line_MHz": 0.853}, "Nb": {"Vzz_1e21_V_per_m2": -1.49, "asymmetry": 0.04, "Vzz_axis": "towards a neighbouring N", "isotope": "93Nb", "quadrupole_coupling_size_MHz": 11.5, "highest_NQR_line_MHz": 1.92}, "N1": {"Vzz_1e21_V_per_m2": 0.96, "asymmetry": 0.22, "isotope": "14N", "quadrupole_coupling_size_MHz": 0.476, "highest_NQR_line_MHz": 0.384}, "N2": {"Vzz_1e21_V_per_m2": 1.05, "asymmetry": 0.28, "isotope": "14N", "quadrupole_coupling_size_MHz": 0.519, "highest_NQR_line_MHz": 0.425}}}, "ground_state": {"method": "r²SCAN", "program": "dft", "energy_above_hull_meV_per_atom": 60, "magnetic_order": "none"}, "notes_on_the_results": {"notes": ["In 10²¹ V/m², Vzz comes out as −0.26 (asymmetry 0.89) at Hf. That isn't given as a value, since it changes much with the k-points.", "At Nb, a coarser mesh of k-points changes the gradient by 13%.", "By Löwdin's projections, Nb's d orbitals hold 4.04 electrons, and dxy + dx²−y² − (dxz + dyz)/2 − dz² is −0.04, with z along the axis of Vzz. These counts move charge from anions to cations, so they compare only between sites with like neighbours, and to about 0.03 electron. A positive imbalance makes Vzz more positive, but uneven p orbitals, which aren't counted, often outweigh it.", "At Zr1, Zr2, N1 and N2, a coarser mesh of k-points may change the gradient by up to a quarter, or by 0.04 × 10²¹ V/m² where it is small.", "Where the asymmetry is near 1, Vzz's sign and axis say little."]}, "run_times": {"this_property": ["r²SCAN single point with electric field gradients, 2 runs (12 atoms): 14 s (600 k-points) and 32 s (1,584 k-points) on 16 vCPUs (AMD EPYC).", "r²SCAN single point (12 atoms, 600 k-points): 19 s on 16 vCPUs (AMD EPYC).", "Together these used 17 vCPU-minutes."]}}